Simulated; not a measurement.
{"formula": "Ti6Ge5", "space_group": "Ibam", "property": "lattice thermal conductivity", "of": {"temperature_K": 600}, "method": {"name": "the phonons' Boltzmann equation with three-phonon, four-phonon and isotope scattering but none by electrons, and wave-like tunnelling between branches, on forces from r²SCAN", "program": "The DFT code, phono3py 4.13 and FourPhonon 1.3, with our own scripts for the force constants", "known_error": "In our test on six metals, against the lattice's part in published calculations that have the electrons' scattering, three came within 15% and three were about 2 to 4 times too high, and four carbides and nitrides that we checked for their high values were 4 to 9 times too high."}, "notes": ["The conductivity is a mean over directions, for the perfect lattice as it is at 0 K, whether or not that survives to this temperature.", "The force constants were fitted to the forces in 64 randomly displaced supercells, without the long-range forces of Born charges, which need a gap.", "In r²SCAN the crystal has no gap, or one of under 0.1 eV. Heat that electrons carry, which is most of a good metal's, is left out, and so is their scattering of phonons. In our test, InAs, InSb and black phosphorus, whose calculated gaps are under 0.1 eV, came within 13% of their measured conductivities. Cu, TiC and θ-TaN came within 15% of the lattice's part in published calculations that have that scattering, but W was 4 times as high. Al was about 2 to 3.5 times as high as published even without it. TiN, HfN, TaC and NbC, which were checked for their high values, were 4 to 9 times as high as published lattice parts.", "The strongest bonds set the cubic forces' share, which says little of a loosely held atom.", "The carriers' medians are weighted by the heat that each mode carries, and that of the free path needn't be the product of the other two. These medians follow whichever modes still carry the heat, so more scattering can raise them.", "Branches are counted from the lowest at each wavevector.", "The phonons' mesh has 270 wavevectors, and a listed mode's share of the heat is that of all its equivalent wavevectors together. The modes nearest Γ also stand for the longer waves that the mesh misses, so their shares, and those of the lowest frequencies, depend on the mesh.", "Tunnelling between branches is in the conductivity, and is left out of the shares of the heat and of the medians.", "The grains' walls are taken to scatter every phonon. The values by axis within one grain have the bulk crystal's tunnelling.", "An element's sites are numbered in the order in which the structure lists them.", "The heat capacity and the diffusivity too are the vibrations' alone.", "The supercells' electrons are smeared by 0.2 eV, which weakens any anomaly that comes from the Fermi surface.", "Wavevectors q are in the reciprocal axes of the conventional cell. After ≡ comes the shortest equivalent one."], "structure": {"cell": {"a": 7.933, "b": 16.88, "c": 5.21}, "sites": [["Ti", "8g", 0, 0.3086, 0.25], ["Ti", "8j", 0.1132, 0.142, 0], ["Ti", "8j", 0.242, 0.4372, 0], ["Ge", "4a", 0, 0, 0.25], ["Ge", "8j", 0.0974, 0.5678, 0], ["Ge", "8j", 0.2005, 0.7892, 0]], "relaxed_in": "r²SCAN", "starting_structure": "a measured one from the Crystallography Open Database"}, "values": {"conductivity_W_per_m_K": 3.0, "conductivity_by_axis_W_per_m_K": {"a": 3.3, "b": 2.5, "c": 3.2}, "isotopically_pure_conductivity_W_per_m_K": 3.1, "conductivity_in_100_nm_grains_W_per_m_K": 2.5, "conductivity_by_axis_within_one_100_nm_grain_W_per_m_K": {"a": 2.7, "b": 2.1, "c": 2.7}, "frequency_below_which_heat_is_carried_in_100_nm_grains_cm-1": {"50%": 83, "90%": 214}, "percent_of_heat_by_the_lowest_three_branches_in_100_nm_grains": 62, "lattice_thermal_diffusivity_mm2_per_s": 1.2, "isochoric_heat_capacity_MJ_per_m3_K": 2.55, "heat_carriers": {"median_free_path_nm": 16, "median_speed_km_per_s": 3.3, "median_lifetime_ps": 4.9, "percent_of_heat_capacity_that_carries_half_the_heat": 0.88}, "frequency_below_which_heat_is_carried_cm-1": {"50%": 77, "90%": 203}, "percent_of_heat_by_frequency_cm-1": {"0 to 50": 23, "50 to 75": 27, "75 to 100": 22, "100 to 125": 9, "125 to 150": 4, "150 to 175": 3, "175 to 200": 3, "200 to 225": 4, "225 to 250": 2, "over 250": 5}, "percent_of_heat_by_branch": {"1": 21, "2": 22, "3": 26, "4": 3, "5": 2, "6": 2, "7 to 66": 24}, "modes_that_carry_the_most_heat": [{"branch": 3, "at": "q = (1/5, 0, 0)", "equivalent_wavevectors": 2, "frequency_cm-1": 55, "speed_km_per_s": 6.3, "lifetime_ps": 14, "percent_of_heat": 4.1}, {"branch": 3, "at": "q = (1/5, 1/3, 1/9)", "equivalent_wavevectors": 8, "frequency_cm-1": 80, "speed_km_per_s": 5.5, "lifetime_ps": 5.6, "percent_of_heat": 3.3}, {"branch": 3, "at": "q = (1/5, 1/3, 0)", "equivalent_wavevectors": 4, "frequency_cm-1": 69, "speed_km_per_s": 6.0, "lifetime_ps": 7.2, "percent_of_heat": 2.9}, {"branch": 3, "at": "q = (0, 1/3, 1/9)", "equivalent_wavevectors": 4, "frequency_cm-1": 59, "speed_km_per_s": 5.8, "lifetime_ps": 7.8, "percent_of_heat": 2.6}, {"branch": 3, "at": "q = (0, 0, 1/9)", "equivalent_wavevectors": 2, "frequency_cm-1": 45, "speed_km_per_s": 6.1, "lifetime_ps": 12, "percent_of_heat": 2.5}, {"branch": 3, "at": "q = (0, 1/3, 0)", "equivalent_wavevectors": 2, "frequency_cm-1": 45, "speed_km_per_s": 6.6, "lifetime_ps": 9.9, "percent_of_heat": 2.2}, {"branch": 3, "at": "q = (1/5, 0, 1/9)", "equivalent_wavevectors": 4, "frequency_cm-1": 70, "speed_km_per_s": 5.9, "lifetime_ps": 5.5, "percent_of_heat": 2.1}, {"branch": 1, "at": "q = (1/5, 1/3, 1/9)", "equivalent_wavevectors": 8, "frequency_cm-1": 48, "speed_km_per_s": 3.6, "lifetime_ps": 7.3, "percent_of_heat": 1.8}], "heat_capacity_weighted_anharmonic_linewidth_percent_of_frequency": 1.5, "cubic_forces_at_classical_thermal_displacements_percent_of_harmonic": 19, "four_phonon_percent_of_heat_carrying_phonons_scattering": 12, "tunnelling_percent_of_conductivity": 14}, "ground_state": {"method": "r²SCAN", "program": "dft", "energy_above_hull_meV_per_atom": 15, "magnetic_order": "none"}, "notes_on_the_results": {"notes": ["The conductivity would be 16% higher without four-phonon scattering, and unchanged in the relaxation-time approximation.", "Our own correction for the longest sound waves, which phono3py's mesh samples poorly, gives 13% of the conductivity.", "Tunnelling isn't calculated again for the mean values without four-phonon scattering, with one isotope of each element and in grains, but is held at 0.42 W/(m K).", "By the fitted force constants, the lowest optical mode at Γ is 98 cm⁻¹, moving the atoms mostly along c, with 70% of its kinetic energy on Ge (54% on Ge3 and 15% on Ge2) and 30% on Ti (15% on Ti1 and 12% on Ti2); and the lowest mode of the waves that double the cell, at the zone-boundary point q = (0, 0, 1) ≡ (0, 1, 0), is 63 cm⁻¹, moving the atoms mostly along c, with 59% of its kinetic energy on Ge (44% on Ge3 and 15% on Ge2) and 41% on Ti (19% on Ti1 and 18% on Ti2).", "A separate calculation of its harmonic spectrum, by frozen waves, found no imaginary mode at its own wavevectors."]}, "run_times": {"this_property": ["Drawing of randomly displaced supercells: 2 s on 4 vCPUs (AMD EPYC).", "r²SCAN single point, 68 runs: from 43 s (66 atoms, 18 k-points) to 3.7 min (110 atoms, 40 k-points) on 16 vCPUs, summing to 1.9 h.", "phono3py and FourPhonon, phonon Boltzmann transport with three-phonon scattering and randomly sampled four-phonon processes, after a fit of force constants to given forces (22 atoms, 270 three-phonon q-points): 3.7 min on 16 vCPUs (AMD EPYC).", "Together these used 31 vCPU-hours."]}}